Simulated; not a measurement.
{"formula": "Sc6NiRh", "space_group": "I4/mmm", "property": "plasma frequency and Fermi velocity", "method": {"name": "r²SCAN", "program": "The DFT code and BoltzTraP2 26.3.1", "known_error": "In our tests on 28 metals, its plasma frequencies missed the measured ones by 13% in the median and were mostly too high, most of all in the magnets Fe and FeSn, at 1.7 and 2.6 times the measured."}, "notes": ["BoltzTraP2 interpolated the bands from 739 irreducible k-points. The sums over the Fermi surface are at 300 K, without spin–orbit coupling. The plasma frequency is Drude's, unscreened. All electrons are taken to have one mean free path λ, which isn't calculated. Correlations that make electrons heavier are left out.", "These are the figures of the magnetic order that is given, and can change much with that order.", "The remaining notes are on the crystal's structure and ground state.", "r²SCAN can give a metal moments that are too large, or that the real one lacks, and can choose the wrong order."], "structure": {"cell": {"a": 4.616, "c": 15.544}, "sites": [["Sc", "4e", 0, 0, 0.2496], ["Sc", "8g", 0, 0.5, 0.098], ["Ni", "2a", 0, 0, 0], ["Rh", "2b", 0, 0, 0.5]], "relaxed_in": "r²SCAN", "starting_structure": "a calculated one from the Alexandria database"}, "values": {"plasma_frequency_eV": 3.13, "rms_fermi_velocity_1e5_m_per_s": 3.19, "resistivity_times_mean_free_path_1e-16_ohm_m2": 17.6, "lowest_plasma_frequency_eV": 2.41, "highest_plasma_frequency_eV": 3.44, "resistivity_times_mean_free_path_along_best_axis_1e-16_ohm_m2": 15.3, "resistivity_times_mean_free_path_along_worst_axis_1e-16_ohm_m2": 25.2, "spin_polarisation_of_current_percent": 8}, "ground_state": {"method": "r²SCAN", "program": "dft", "energy_above_hull_meV_per_atom": 72, "magnetic_order": "ferromagnetic"}, "notes_on_the_results": {"notes": ["The plasma frequency is 3.44 eV in the ab plane and 2.41 along c, with a root mean square of 3.13.", "The resistivity times λ is 15.3 × 10⁻¹⁶ Ω m² in the ab plane and 25.2 along c, with a harmonic mean of 17.6.", "The mean plasma frequency is 2.30 eV for the majority spin and 2.13 eV for the minority spin, which add in squares. In these sums the two spins have 0.59 and 0.18 states per eV and atom, with root-mean-square velocities of 2.68 and 4.47 × 10⁵ m/s. With one relaxation time, the current's spin polarisation is 8%, in favour of the majority spin."]}, "run_times": {"this_property": ["r²SCAN single point with band energies, 7 runs (8 atoms, 576 k-points, spin-polarised): from 14 s (bands at 48 k-points) to 33 s (bands at 739 k-points) on 16 vCPUs (AMD EPYC), summing to 2.7 min.", "BoltzTraP2, band interpolation and Boltzmann transport, 4 runs (8 atoms, 15 bands): from 6 s (48 irreducible k-points) to 7 s (739 irreducible k-points) on 4 vCPUs (Intel Xeon), summing to 26 s.", "Together these used 44 vCPU-minutes."]}}